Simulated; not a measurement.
{"formula": "Cr2O3", "space_group": "R-3c", "property": "relaxed structure and ground state", "method": {"name": "PBEsol", "program": "dft", "in_general": "The crystal is relaxed with density functional theory in a plane-wave PAW code, using PBEsol, a GGA functional, with spin. DFT starts from a learned potential's guess (PET-MAD or PET-OMat) where that lies near the starting structure, and from the starting structure too where the guess goes far. A few collinear magnetic orders are tried wherever a moment survives, and the relaxation keeps the starting symmetry unless such an order lowers it. All this is at 0 K, for perfectly ordered crystals, without zero-point energy, spin–orbit coupling, a Hubbard U or long-range dispersion forces."}, "values": {"volume_Å3_per_atom": 9.29, "density_g_per_cm3": 5.43, "formation_energy_eV_per_atom": -2.013, "band_gap_eV": 1.38, "least_direct_gap_eV": 1.43, "magnetic_order": "antiferromagnetic", "net_spin_moment_μB_per_formula_unit": 0.0, "largest_atomic_spin_moment_μB": 2.11}, "structure": {"cell": {"a": 4.842, "c": 13.73}, "sites": [["Cr", "12c", 0, 0, 0.1563], ["O", "18e", 0.3153, 0, 0.25]], "relaxed_in": "PBEsol", "starting_structure": "a measured one from the Crystallography Open Database", "before_relaxation": {"space_group": "R-3c", "cell": {"a": 4.957, "c": 13.592}, "sites": [["Cr", "12c", 0, 0, 0.1525], ["O", "18e", 0.3057, 0, 0.25]]}}, "measured": ["Measured at an unlisted temperature: a = 4.957 Å and c = 13.592 Å (Sawada, Materials Research Bulletin, 1994; COD 9015000). The relaxed volume is 3.6% smaller. In the measured cell, the relaxed fractional coordinates put every atom within 0.06 Å of its measured place."], "notes_on_the_results": {"notes": ["Relaxed Cr₂O₃: space group R-3c, 10 atoms in the primitive cell, 9.29 Å³ per atom, 5.43 g/cm³", "Neighbours: Cr has 6 O (3 at 1.94 and 3 at 2.00 Å) [CrO₆ octahedron, angles 83 to 96°]. O has 4 Cr (2 at 1.94 and 2 at 2.00 Å). The shortest Cr–Cr distance is 2.57 Å.", "Formation energy: −2.013 eV per atom, from bcc Cr (space group Im-3m) and O₂ molecules.", "Magnetism: antiferromagnetic, with no net moment. Spins are opposed in all of the Cr–Cr pairs at 2.57 Å and in all at 2.81 Å. The spins form alternating (012) layers, 1.3 to 2.2 Å apart. The moments within atomic spheres, whose radii are about 0.4 of each atom's shortest bond and so grow with it, are Cr ±2.11 μB.", "This is the lowest state found from 12 collinear starts. On the structure relaxed from parallel spins, rougher runs with fewer k-points give the states these energies in meV per Cr, by the share of Cr–Cr pairs that are opposed: this order (all at 2.69 Å, all at 2.91 Å and none at 3.64 Å), −109; all at 2.69 Å, 2/3 at 2.91 Å and 1/3 at 3.64 Å, −76; all at 2.69 Å, half at 2.91 Å and half at 3.64 Å, −59; none at 2.69 Å, all at 2.91 Å and all at 3.64 Å, −50; parallel, 0. With each relaxed and with the full k-points, this state lies 166 meV per Cr below parallel spins. The list leaves out further states, from −42 up.", "Band gap (PBEsol): 1.38 eV, indirect, from a point near k = (0.22, 0.22, 0) to a point near k = (0.04, 0, 0.78). The least direct gap is 1.43 eV, at a point near k = (0.07, 0, 0.67). Here k is in the reciprocal axes of the conventional cell."]}, "run_times": {"this_calculation": ["PBEsol single point, 17 runs: from 1 s (10 atoms, 5×5×5 k-mesh, light settings) to 15 s (10 atoms, 432 k-points, spin-polarised) on 4 vCPUs (Intel Xeon), summing to 1.9 min.", "PBEsol relaxation, 2 runs (10 atoms, spin-polarised): 27 s (6×6×6 k-mesh, 6 steps) and 29 s (100 k-points, 8 steps) on 4 vCPUs (Intel Xeon).", "PBEsol relaxation (20 atoms, 60 k-points, spin-polarised, 7 steps): 39 s on 16 vCPUs (Intel Xeon).", "PBEsol single point with band energies, 2 runs (10 atoms, 432 k-points, spin-polarised): 18 s (bands at 47 k-points) and 25 s (bands at 92 k-points) on 4 vCPUs (Intel Xeon).", "Together these used 25 vCPU-minutes."]}}